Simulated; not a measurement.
{"formula": "C8H8OS", "space_group": "P2_1/c", "property": "relaxed structure and formation energy", "method": {"name": "r²SCAN+rVV10", "program": "dft", "known_error": "On molecular and organic crystals with hydrogen in our tests, none with a Hubbard U, it put 14 formation energies 0.1 eV per atom below their measured enthalpies, and made volumes 5% too small, on average. Its competing phases and elements may have used any of our builds. Put on one zero, their energies agreed within 0.13 meV per atom in nine of ten, but about one magnetic run in fifty ended in another state."}, "notes": ["The hull is built from a list of measured and predicted phases of these elements, in the same method. Most of those were relaxed by a learned potential and then loosely by DFT, which in a few left the potential's cell as it was.", "The formation energy leaves out zero-point energy, which matters with so much hydrogen.", "The cohesive energy is relative to free atoms, and not to free molecules.", "An organic compound can lie far above the hull and still keep, since its bonds change only over high barriers.", "The groups are judged by their atoms' distances, and leave out bonds to metals.", "A label such as C1 counts that element's sites, in the structure's order.", "The formation energy is relative to graphite, H₂ molecules, O₂ molecules and orthorhombic S₈.", "Our list of phases has no other structure of this formula, so none was compared.", "In a crystal of molecules, the gap in r²SCAN+rVV10 was typically 35 to 45% narrower than by G₀W₀ in our tests."], "structure": {"cell": {"a": 7.846, "b": 8.108, "c": 11.632, "beta": 110.73}, "sites": [["C", "4e", 0.0906, 0.1022, 0.4021], ["C", "4e", 0.2103, 0.0552, 0.9744], ["C", "4e", 0.2383, 0.0989, 0.8679], ["C", "4e", 0.2447, 0.5949, 0.5392], ["C", "4e", 0.3161, 0.7394, 0.5142], ["C", "4e", 0.3216, 0.0011, 0.7954], ["C", "4e", 0.381, 0.732, 0.9178], ["C", "4e", 0.3869, 0.6642, 0.3266], ["H", "4e", -0.0338, 0.1617, 0.4024], ["H", "4e", 0.0569, 0.5217, 0.8643], ["H", "4e", 0.1547, 0.1495, 0.0171], ["H", "4e", 0.1892, 0.0941, 0.4957], ["H", "4e", 0.2106, 0.5937, 0.6221], ["H", "4e", 0.3293, 0.6583, 0.077], ["H", "4e", 0.44, 0.6109, 0.9162], ["H", "4e", 0.4548, 0.7124, 0.2671], ["O", "4e", 0.3369, 0.0685, 0.7027], ["S", "4e", 0.1837, 0.2066, 0.3011]], "relaxed_in": "r²SCAN+rVV10", "before_relaxation": {"source": "a measured one from the Crystallography Open Database", "space_group": "P2_1/c", "cell": {"a": 8.186, "b": 8.136, "c": 11.66, "beta": 109.45}, "sites": [["C", "4e", 0.0906, 0.0976, 0.3975], ["C", "4e", 0.2089, 0.0583, 0.9708], ["C", "4e", 0.2364, 0.106, 0.8648], ["C", "4e", 0.2434, 0.5909, 0.5354], ["C", "4e", 0.3167, 0.7307, 0.5128], ["C", "4e", 0.3238, 0.0064, 0.795], ["C", "4e", 0.388, 0.7415, 0.9189], ["C", "4e", 0.3901, 0.6567, 0.3277], ["H", "4e", 0, 0.158, 0.395], ["H", "4e", 0.06, 0.528, 0.866], ["H", "4e", 0.16, 0.155, 0.009], ["H", "4e", 0.175, 0.084, 0.48], ["H", "4e", 0.225, 0.587, 0.616], ["H", "4e", 0.33, 0.684, 0.068], ["H", "4e", 0.428, 0.621, 0.915], ["H", "4e", 0.445, 0.712, 0.271], ["O", "4e", 0.3343, 0.0718, 0.7007], ["S", "4e", 0.1837, 0.2024, 0.2983]]}}, "values": {"formation_energy_eV_per_atom": -0.072, "energy_above_hull_meV_per_atom": 213, "cohesive_energy_eV_per_atom": 4.87, "band_gap_eV": 2.16, "gap_is_direct": false, "least_direct_gap_eV": 2.18, "density_g_per_cm3": 1.46, "volume_Å3_per_atom": 9.61, "magnetic_order": "none", "covalent_groups_of_non_metals_per_formula_unit": {"C8H8OS": 1}, "dimensions_of_bonding": 0, "is_polar": false, "nearest_neighbours_Å": {"C–H": 1.08, "C–O": 1.25, "C–C": 1.37, "C–S": 1.74}, "neighbours": {"C1": "3 H at 1.09 Å and 1 S at 1.80 Å", "C2, C4, C5, C7 and C8": "1 H at 1.08 to 1.09 Å and 2 C at 1.37 to 1.43 Å (C–C–C 127 to 132°)", "C3": "2 C at 1.38 and 1.47 Å (128° apart) and 1 S at 1.74 Å", "C6": "1 O at 1.25 Å and 2 C at 1.43 and 1.47 Å", "H1, H2, H3, H4, H5, H6, H7 and H8": "1 C at 1.08 to 1.09 Å", "O": "1 C at 1.25 Å", "S": "2 C at 1.74 and 1.80 Å (103° apart)"}, "lowest_mixture_of_other_formulas": [{"formula": "CH4", "space_group": "I-43m", "share_of_atoms": 0.417, "formation_energy_eV_per_atom": -0.258, "structure_is_from": "the Materials Project"}, {"formula": "C", "share_of_atoms": 0.361}, {"formula": "H2O", "space_group": "R-3", "share_of_atoms": 0.167, "formation_energy_eV_per_atom": -1.067, "structure_is_from": "the Materials Project"}, {"formula": "S", "share_of_atoms": 0.056}], "energy_above_that_mixture_meV_per_atom": 213}, "measured": ["Measured at 123 K: a = 8.186 Å, b = 8.136 Å, c = 11.660 Å and β = 109.45° (Journal of Organic Chemistry, 2011; COD 4026416). The relaxed volume is 5.5% smaller. In the measured cell, the relaxed fractional coordinates put every atom but H within 0.10 Å of its measured place, and every H within 0.32 Å. A measured place of H is often rough, above all where it was found with X-rays, which hardly see H and put it too near the atom that it is bonded to."], "notes_on_the_results": {"notes": ["DFT reaches this structure both by itself and after a learned potential has taken the relaxation's first steps. No distortion of lower symmetry was looked for, except any that an order of spins or orbitals brings, so the crystal may be unstable against one.", "Its volume ends 5% smaller than in the measured structure from which it began. The calculation leaves out thermal and zero-point expansion.", "The strongest bonds, judged by their lengths, form separate C₈H₈OS groups, and the shortest contact between those is H–H at 2.12 Å. Between atoms other than H it is C–O at 3.17 Å.", "No moments survive from a start with parallel spins.", "The band gap is indirect, from a point near k = (0.21, 0.11, −0.16) to a point near k = (0.17, 0.06, −0.58). At their nearest, the two edges' k-points lie 0.26 Å⁻¹ apart. The least direct gap lies at a point near k = (0.15, 0, −0.24). Here k is in the reciprocal axes of the conventional cell."]}, "run_times": {"relaxation_and_ground_state": ["The learned potential PET-MAD, first guess at the structure, which DFT may not use (72 atoms): 30 s on 4 vCPUs (Intel Xeon).", "r²SCAN+rVV10 single point, 2 runs (72 atoms, spin-polarised): 18 s (12 k-points) and 19 s (18 k-points) on 16 vCPUs (Intel Xeon).", "r²SCAN+rVV10 relaxation, 5 runs (72 atoms): from 13 s (12 k-points, 8 steps) to 48 s (12 k-points, 14 steps) on 16 vCPUs, summing to 2.7 min.", "r²SCAN+rVV10 single point with band energies, 3 runs (72 atoms, 18 k-points): from 18 s (bands at 48 k-points) to 39 s (bands at 62 k-points) on 16 vCPUs, summing to 75 s.", "Together these used 76 vCPU-minutes."]}}